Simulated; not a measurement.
{"formula": "NaPbRhF6", "space_group": "P4_2nm", "property": "refractive index and optical absorption", "method": {"name": "r²SCAN by independent particles, moved to HSE06's gap, without excitons, local fields, phonons or spin–orbit coupling", "program": "dft", "known_error": "In our tests on 54 crystals with direct gaps over 1.2 eV, it missed the refractive index measured below the gap by 3% on average, while Abbe numbers were about a quarter too high, and absorption near the edge was often only half the measured."}, "notes": ["If p, d or f levels of Pb form a band edge, spin–orbit coupling mixes them, which can brighten a weak or forbidden transition, though not one that parity forbids.", "If this gap lies between the filled and the empty d levels of Rh, excitations within that shell can absorb light far below it.", "The onsets share the error of HSE06's gap. In our tests on 13 compounds of Ru, Rh or Os without moments, to which it gave under 2.3 eV, HSE06's gap was always wider than the measured one, by 0.35 eV on average.", "In our tests on five halides of Tl or Pb, HSE06's gap with the coupling was 0.4 to 1.0 eV narrower than the measured one.", "Coordinates of k are in the reciprocal axes of the conventional cell.", "The remaining notes are on the crystal's structure and ground state.", "In our tests on compounds of Rh, Ir, Pd, Pt or Au with oxygen or a halogen, the gap in r²SCAN was typically 30 to 50% narrower than HSE06's, which may itself be too wide.", "With spin–orbit coupling a gap in r²SCAN is usually too narrow, so it needn't be nearer the real one than the gap without."], "caution": "Some of these results are doubtful; see the notes after them.", "structure": {"cell": {"a": 5.181, "c": 10.435}, "sites": [["Na", "2a", 0, 0, 0], ["Pb", "2a", 0, 0, 0.3291], ["Rh", "2a", 0, 0, 0.6654], ["F", "4c", 0.1742, 0.1742, 0.8115], ["F", "4c", 0.1875, 0.1875, 0.527], ["F", "4c", 0.2284, 0.2284, 0.1607]], "relaxed_in": "r²SCAN", "starting_structure": "a calculated one from the Alexandria database"}, "values": {"refractive_index_at_long_wavelengths": 1.65, "electronic_permittivity": 2.72, "refractive_index_at_589_nm": 1.68, "refractive_index_at_589_nm_by_polarisation": {"across c": 1.67, "along c": 1.69}, "birefringence_at_long_wavelengths": 0.023, "birefringence_at_589_nm": 0.022, "abbe_number": 32, "onset_of_direct_absorption_at_1_per_μm_eV": 4.09, "onset_above_band_gap_eV": 0.07, "onset_of_direct_absorption_at_10_per_μm_eV": 4.22, "direct_absorption_at_589_nm_per_μm": 0, "efficiency_of_an_ideal_solar_cell_0.5_μm_thick_by_direct_absorption_percent": 0.0}, "ground_state": {"method": "r²SCAN", "program": "dft", "energy_above_hull_meV_per_atom": 42, "magnetic_order": "none"}, "notes_on_the_results": {"notes": ["Every transition is moved up by 1.68 eV, which makes the least direct gap 4.09 eV, as in HSE06. The band gap in HSE06 is 4.02 eV, and without phonons nothing is absorbed between the two.", "The transition across r²SCAN's least direct gap, at a point near k = (0.3, 0.3, 0.5), is weak: its Kane energy 2|p|²/m is 0.04 eV, as a mean over polarisations (0.00 across c and 0.11 along c). No transition at that point up to 3.0 eV higher has a mean Kane energy of 1 eV.", "The polarisations' onsets lie close together: their spread, from where one reaches 1 per μm to where all do, is 0.01 eV.", "Up to 11 eV, the mean ε₂, smoothed by 0.1 eV, has peaks of 0.96 at 4.4 eV, 2.4 at 6.3 eV, 3.9 at 8.2 eV and 7.2 at 8.9 eV.", "Spin–orbit coupling, which is left out, narrows the least direct gap by 0.19 eV, and may move the onsets by as much."]}, "run_times": {"this_property": ["HSE06 single point with band energies (18 atoms, 75 k-points, bands at 7 k-points): 43 s on 16 vCPUs (Intel Xeon).", "r²SCAN single point with independent-particle optics (18 atoms, 64 k-points, 151 bands, k·p interpolation between the k-points): 78 s on 4 vCPUs (Intel Xeon).", "r²SCAN single point with independent-particle optics (18 atoms, 64 k-points, 1 k-point for the optics, 37 empty bands): 31 s on 4 vCPUs (Intel Xeon).", "Together these used 19 vCPU-minutes."]}}